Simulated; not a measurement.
{"formula": "La(OH)3", "space_group": "P6_3/m", "property": "Bader charges", "method": {"name": "r²SCAN, with Bader's analysis of the density", "program": "our DFT code", "known_error": "In our tests on over 100 crystals, our DFT code's and VASP's mean charges of an element differed by 0.01 e in the median, and by about 0.3 e at most, in perchlorates, where our DFT code's match a calculation with all the electrons."}, "notes": ["A Bader charge is not an oxidation state: in a salt it's usually smaller, and in an alloy it also counts how the atoms share the space.", "Our own script averages the atoms' charges, and gives any maximum of the density on a bond between two like atoms of a non-metal or metalloid to those atoms.", "The remaining notes are on the crystal's structure and ground state.", "The gap in r²SCAN is typically 20 to 30% too narrow, by our tests."], "values": {"mean_charges_e": {"La": 2.26, "O": -1.3, "H": 0.54}, "mean_basin_volumes_Å3": {"La": 17.4, "O": 14.7, "H": 3.3}}, "structure": {"cell": {"a": 6.552, "c": 3.84}, "sites": [["La", "2c", "1/3", "2/3", 0.25], ["O", "6h", 0.3913, 0.082, 0.25], ["H", "6h", 0.2762, 0.1324, 0.25]], "relaxed_in": "r²SCAN", "starting_structure": "a calculated one from the Materials Project"}, "ground_state": {"method": "r²SCAN", "program": "our DFT code", "energy_above_hull_meV_per_atom": 0, "magnetic_order": "none"}, "notes_on_the_results": {"notes": ["The remaining notes are on the crystal's structure and ground state.", "The crystal's relaxation began in space group P1 with 14 atoms in the primitive cell, and ended within 0.03 Å of the higher symmetry of space group P6_3/m."]}, "run_times": {"this_property": ["Our DFT code, r²SCAN single point with Bader charges (14 atoms, 288 k-points): 14 s on 16 vCPUs (Intel Xeon)."]}}